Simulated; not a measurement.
{"formula": "SrTi(PO4)2", "space_group": "C2/c", "property": "infrared spectrum", "method": {"name": "r²SCAN, from the harmonic vibrations at Γ and the Born charges", "program": "dft", "known_error": "In our tests of r²SCAN on 200 measured infrared and Raman lines of 41 crystals, half of the frequencies were within 1.6% and nine in ten within 7%, soft ones worst, but no intensity was compared with a measurement."}, "notes": ["By symmetry, the optical modes are 16Ag + 17Bg, seen in Raman spectra alone; and 18Au + 18Bu, seen in infrared spectra alone.", "The lines are at their harmonic, transverse frequencies. Stability away from Γ wasn't calculated. Intensities are areas, averaged over directions and for a mole of the formula as it's written. A relative one has the largest as 100, and is null where symmetry forbids the line. Brackets give the direction of the field that is absorbed. Only the main shares of the kinetic energy are given. A line with no motion named may still stretch bonds.", "The remaining notes are on the crystal's structure and ground state.", "In a wide-gap oxide of Ti, V, Nb, Ta, Mo or W, the gap in r²SCAN is typically 0 to 15% below the measured edge of absorption, by our tests."], "structure": {"cell": {"a": 16.503, "b": 5.186, "c": 8.154, "beta": 116.66}, "sites": [["Sr", "4e", 0, 0.6839, 0.25], ["Ti", "4c", 0.25, 0.25, 0], ["P", "8f", 0.1422, 0.2375, 0.256], ["O", "8f", 0.0483, 0.2825, 0.1036], ["O", "8f", 0.1455, 0.0227, 0.8525], ["O", "8f", 0.1653, 0.4591, 0.3986], ["O", "8f", 0.2164, 0.2307, 0.1917]], "relaxed_in": "r²SCAN", "starting_structure": "a measured one from the Crystallography Open Database"}, "values": {"infrared_active_lines": 36, "strongest_line_cm-1": 927, "its_intensity_km_per_mol": 2985, "total_intensity_km_per_mol": 14153, "highest_polar_longitudinal_frequency_cm-1": 1194, "lines": [{"frequency_cm-1": 82, "symmetry": "Ag", "relative_intensity": null, "raman_active": true, "kinetic_energy": "Sr 77%, O 20%"}, {"frequency_cm-1": 96, "symmetry": "Bu (⊥ b)", "relative_intensity": 1, "raman_active": false, "kinetic_energy": "Sr 66%, O 16%"}, {"frequency_cm-1": 103, "symmetry": "Bg", "relative_intensity": null, "raman_active": true, "kinetic_energy": "O 67%, P 17%, Sr 16%"}, {"frequency_cm-1": 107, "symmetry": "Bu (⊥ b)", "relative_intensity": 0, "raman_active": false, "kinetic_energy": "O 48%, Ti 32%, P 19%"}, {"frequency_cm-1": 108, "symmetry": "Au (∥ b)", "relative_intensity": 1, "raman_active": false, "kinetic_energy": "Sr 60%, O 24%"}, {"frequency_cm-1": 123, "symmetry": "Bg", "relative_intensity": null, "raman_active": true, "kinetic_energy": "Sr 93%"}, {"frequency_cm-1": 137, "symmetry": "Au (∥ b)", "relative_intensity": 0, "raman_active": false, "kinetic_energy": "O 61%, Ti 19%"}, {"frequency_cm-1": 138, "symmetry": "Bg", "relative_intensity": null, "raman_active": true, "kinetic_energy": "Sr 54%, O 44%"}, {"frequency_cm-1": 142, "symmetry": "Au (∥ b)", "relative_intensity": 2, "raman_active": false, "kinetic_energy": "O 78%"}, {"frequency_cm-1": 148, "symmetry": "Ag", "relative_intensity": null, "raman_active": true, "kinetic_energy": "O 78%, Sr 19%", "motion": "turns PO₄ groups"}, {"frequency_cm-1": 150, "symmetry": "Bu (⊥ b)", "relative_intensity": 9, "raman_active": false, "kinetic_energy": "Sr 59%, O 31%"}, {"frequency_cm-1": 151, "symmetry": "Bg", "relative_intensity": null, "raman_active": true, "kinetic_energy": "O 63%, Sr 33%"}, {"frequency_cm-1": 163, "symmetry": "Ag", "relative_intensity": null, "raman_active": true, "kinetic_energy": "O 76%, P 23%", "motion": "shifts PO₄ groups"}, {"frequency_cm-1": 177, "symmetry": "Bu (⊥ b)", "relative_intensity": 0, "raman_active": false, "kinetic_energy": "O 93%", "motion": "turns PO₄ groups"}, {"frequency_cm-1": 185, "symmetry": "Au (∥ b)", "relative_intensity": 0, "raman_active": false, "kinetic_energy": "O 71%, P 22%"}, {"frequency_cm-1": 201, "symmetry": "Bg", "relative_intensity": null, "raman_active": true, "kinetic_energy": "O 78%, P 21%", "motion": "shifts PO₄ groups"}, {"frequency_cm-1": 202, "symmetry": "Bu (⊥ b)", "relative_intensity": 2, "raman_active": false, "kinetic_energy": "O 80%", "motion": "turns PO₄ groups"}, {"frequency_cm-1": 222, "symmetry": "Ag", "relative_intensity": null, "raman_active": true, "kinetic_energy": "O 76%, P 23%", "motion": "shifts PO₄ groups"}, {"frequency_cm-1": 236, "symmetry": "Au (∥ b)", "relative_intensity": 0, "raman_active": false, "kinetic_energy": "O 41%, Ti 41%, P 17%"}, {"frequency_cm-1": 241, "symmetry": "Au (∥ b)", "relative_intensity": 3, "raman_active": false, "kinetic_energy": "O 95%", "motion": "turns PO₄ groups"}, {"frequency_cm-1": 242, "symmetry": "Ag", "relative_intensity": null, "raman_active": true, "kinetic_energy": "O 77%, P 22%", "motion": "shifts PO₄ groups"}, {"frequency_cm-1": 249, "symmetry": "Bu (⊥ b)", "relative_intensity": 0, "raman_active": false, "kinetic_energy": "O 89%", "motion": "turns PO₄ groups"}, {"frequency_cm-1": 252, "symmetry": "Bg", "relative_intensity": null, "raman_active": true, "kinetic_energy": "O 88%"}, {"frequency_cm-1": 277, "symmetry": "Ag", "relative_intensity": null, "raman_active": true, "kinetic_energy": "O 99%", "motion": "turns PO₄ groups"}, {"frequency_cm-1": 284, "symmetry": "Bu (⊥ b)", "relative_intensity": 21, "raman_active": false, "kinetic_energy": "Ti 57%, O 41%"}, {"frequency_cm-1": 285, "symmetry": "Bg", "relative_intensity": null, "raman_active": true, "kinetic_energy": "O 72%, P 26%", "motion": "shifts PO₄ groups"}, {"frequency_cm-1": 291, "symmetry": "Bu (⊥ b)", "relative_intensity": 33, "raman_active": false, "kinetic_energy": "Ti 65%, O 30%"}, {"frequency_cm-1": 297, "symmetry": "Au (∥ b)", "relative_intensity": 43, "raman_active": false, "kinetic_energy": "Ti 61%, O 37%"}, {"frequency_cm-1": 299, "symmetry": "Au (∥ b)", "relative_intensity": 6, "raman_active": false, "kinetic_energy": "O 52%, Ti 43%"}, {"frequency_cm-1": 317, "symmetry": "Bg", "relative_intensity": null, "raman_active": true, "kinetic_energy": "O 89%"}, {"frequency_cm-1": 364, "symmetry": "Ag", "relative_intensity": null, "raman_active": true, "kinetic_energy": "O 82%, P 18%"}, {"frequency_cm-1": 365, "symmetry": "Au (∥ b)", "relative_intensity": 5, "raman_active": false, "kinetic_energy": "O 71%, Ti 27%"}, {"frequency_cm-1": 405, "symmetry": "Bu (⊥ b)", "relative_intensity": 6, "raman_active": false, "kinetic_energy": "O 99%", "motion": "bends PO₄ groups"}, {"frequency_cm-1": 409, "symmetry": "Ag", "relative_intensity": null, "raman_active": true, "kinetic_energy": "O 97%", "motion": "bends PO₄ groups"}, {"frequency_cm-1": 410, "symmetry": "Bg", "relative_intensity": null, "raman_active": true, "kinetic_energy": "O 98%", "motion": "bends PO₄ groups"}, {"frequency_cm-1": 418, "symmetry": "Au (∥ b)", "relative_intensity": 4, "raman_active": false, "kinetic_energy": "O 96%", "motion": "bends PO₄ groups"}, {"frequency_cm-1": 434, "symmetry": "Ag", "relative_intensity": null, "raman_active": true, "kinetic_energy": "O 98%", "motion": "bends PO₄ groups"}, {"frequency_cm-1": 455, "symmetry": "Bu (⊥ b)", "relative_intensity": 19, "raman_active": false, "kinetic_energy": "Ti 55%, O 41%"}, {"frequency_cm-1": 459, "symmetry": "Bg", "relative_intensity": null, "raman_active": true, "kinetic_energy": "O 100%", "motion": "bends PO₄ groups"}, {"frequency_cm-1": 469, "symmetry": "Bu (⊥ b)", "relative_intensity": 5, "raman_active": false, "kinetic_energy": "O 87%", "motion": "bends PO₄ groups"}, {"frequency_cm-1": 482, "symmetry": "Au (∥ b)", "relative_intensity": 2, "raman_active": false, "kinetic_energy": "O 68%, Ti 26%", "motion": "bends PO₄ groups"}, {"frequency_cm-1": 520, "symmetry": "Bu (⊥ b)", "relative_intensity": 10, "raman_active": false, "kinetic_energy": "O 68%, P 29%", "motion": "bends PO₄ groups"}, {"frequency_cm-1": 531, "symmetry": "Au (∥ b)", "relative_intensity": 0, "raman_active": false, "kinetic_energy": "O 67%, P 20%", "motion": "bends PO₄ groups"}, {"frequency_cm-1": 539, "symmetry": "Ag", "relative_intensity": null, "raman_active": true, "kinetic_energy": "O 69%, P 31%", "motion": "bends PO₄ groups"}, {"frequency_cm-1": 550, "symmetry": "Bg", "relative_intensity": null, "raman_active": true, "kinetic_energy": "O 74%, P 25%", "motion": "bends PO₄ groups"}, {"frequency_cm-1": 570, "symmetry": "Ag", "relative_intensity": null, "raman_active": true, "kinetic_energy": "O 68%, P 32%", "motion": "bends PO₄ groups"}, {"frequency_cm-1": 579, "symmetry": "Bg", "relative_intensity": null, "raman_active": true, "kinetic_energy": "O 70%, P 30%", "motion": "bends PO₄ groups"}, {"frequency_cm-1": 586, "symmetry": "Au (∥ b)", "relative_intensity": 0, "raman_active": false, "kinetic_energy": "O 64%, P 28%", "motion": "bends PO₄ groups"}, {"frequency_cm-1": 589, "symmetry": "Bu (⊥ b)", "relative_intensity": 0, "raman_active": false, "kinetic_energy": "O 66%, P 24%", "motion": "bends PO₄ groups"}, {"frequency_cm-1": 630, "symmetry": "Bg", "relative_intensity": null, "raman_active": true, "kinetic_energy": "O 62%, P 38%", "motion": "bends PO₄ groups"}, {"frequency_cm-1": 641, "symmetry": "Ag", "relative_intensity": null, "raman_active": true, "kinetic_energy": "O 76%, P 24%", "motion": "bends PO₄ groups"}, {"frequency_cm-1": 647, "symmetry": "Bu (⊥ b)", "relative_intensity": 10, "raman_active": false, "kinetic_energy": "O 60%, P 28%", "motion": "bends PO₄ groups"}, {"frequency_cm-1": 690, "symmetry": "Au (∥ b)", "relative_intensity": 0, "raman_active": false, "kinetic_energy": "O 66%, P 18%, Ti 16%", "motion": "bends PO₄ groups"}, {"frequency_cm-1": 927, "symmetry": "Au (∥ b)", "relative_intensity": 100, "raman_active": false, "kinetic_energy": "O 58%, P 41%", "motion": "stretches P–O antisymmetrically"}, {"frequency_cm-1": 927, "symmetry": "Bu (⊥ b)", "relative_intensity": 25, "raman_active": false, "kinetic_energy": "O 57%, P 41%", "motion": "stretches P–O antisymmetrically"}, {"frequency_cm-1": 946, "symmetry": "Bg", "relative_intensity": null, "raman_active": true, "kinetic_energy": "O 63%, P 37%", "motion": "stretches P–O antisymmetrically"}, {"frequency_cm-1": 949, "symmetry": "Bu (⊥ b)", "relative_intensity": 59, "raman_active": false, "kinetic_energy": "O 65%, P 34%", "motion": "stretches P–O antisymmetrically"}, {"frequency_cm-1": 949, "symmetry": "Ag", "relative_intensity": null, "raman_active": true, "kinetic_energy": "O 63%, P 37%", "motion": "stretches P–O antisymmetrically"}, {"frequency_cm-1": 964, "symmetry": "Ag", "relative_intensity": null, "raman_active": true, "kinetic_energy": "O 69%, P 31%", "motion": "stretches P–O antisymmetrically"}, {"frequency_cm-1": 973, "symmetry": "Au (∥ b)", "relative_intensity": 4, "raman_active": false, "kinetic_energy": "O 59%, P 39%", "motion": "stretches P–O antisymmetrically"}, {"frequency_cm-1": 1000, "symmetry": "Bg", "relative_intensity": null, "raman_active": true, "kinetic_energy": "O 98%", "motion": "stretches P–O symmetrically"}, {"frequency_cm-1": 1007, "symmetry": "Au (∥ b)", "relative_intensity": 0, "raman_active": false, "kinetic_energy": "O 95%", "motion": "stretches P–O"}, {"frequency_cm-1": 1016, "symmetry": "Bu (⊥ b)", "relative_intensity": 46, "raman_active": false, "kinetic_energy": "O 91%", "motion": "stretches P–O"}, {"frequency_cm-1": 1042, "symmetry": "Ag", "relative_intensity": null, "raman_active": true, "kinetic_energy": "O 95%", "motion": "stretches P–O"}, {"frequency_cm-1": 1106, "symmetry": "Bu (⊥ b)", "relative_intensity": 51, "raman_active": false, "kinetic_energy": "O 59%, P 41%", "motion": "stretches P–O antisymmetrically"}, {"frequency_cm-1": 1116, "symmetry": "Au (∥ b)", "relative_intensity": 2, "raman_active": false, "kinetic_energy": "O 58%, P 42%", "motion": "stretches P–O antisymmetrically"}, {"frequency_cm-1": 1142, "symmetry": "Bg", "relative_intensity": null, "raman_active": true, "kinetic_energy": "O 60%, P 40%", "motion": "stretches P–O antisymmetrically"}, {"frequency_cm-1": 1163, "symmetry": "Bg", "relative_intensity": null, "raman_active": true, "kinetic_energy": "O 68%, P 32%", "motion": "stretches P–O antisymmetrically"}, {"frequency_cm-1": 1192, "symmetry": "Ag", "relative_intensity": null, "raman_active": true, "kinetic_energy": "O 58%, P 42%", "motion": "stretches P–O antisymmetrically"}]}, "ground_state": {"method": "r²SCAN", "program": "dft", "energy_above_hull_meV_per_atom": 0, "magnetic_order": "none"}, "notes_on_the_results": {"notes": ["The Born charges, as means over directions and each element's atoms, are 2.60 for Sr, 5.43 for Ti, 4.27 for P and −2.07 for O."]}, "run_times": {"this_property": ["r²SCAN DFPT Γ-point phonons, permittivity and Born charges with their ground state (24 atoms, 36 k-points, 36-point k-mesh for the density and further k-points of its own for the field's response): 65 s on 16 vCPUs (AMD EPYC)."]}}